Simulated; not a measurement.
{"series": "the vacancy at site 65 in a stack of amorphous HfO₂ on amorphous InGa₃Zn₂O₈, and in stacks made from the same glass, by the channel's share of In among In and Ga", "what_changes": "the channel's share of In among In and Ga, and with it the glass's own bonds and built-in field, as it rearranged when its cations were replaced. So a change between members is partly an accident of this small cell, and needn't have the sign of the mean over a film", "about": "These values are gathered from the members' own records, and the series may have further members that aren't given here. A pair of members is compared in the methods that have both. The methods disagree on it if two put it in opposite orders, each by more than any stated margin, and it's otherwise too close to tell if one is within that margin. Signs are counted likewise. A percentage is null where the mean size is within the margin. Agreement between methods doesn't show that they're right.", "quantities": [{"quantity": "the level +2/+1, in eV over the valence edge that each member names", "methods_and_checks": ["Plane-wave PAW DFT, with waves that fade out about a cutoff of 510 eV and end at 561, the one k-point (¼, ¼, ¼) and 0.01 eV of Gaussian smearing. The meta-GGA r²SCAN and the screened hybrid HSE06 each relaxed all the atoms, at a fixed lattice. Each cell is a periodic stack of 200 to 350 atoms or so, and a charge's images are corrected for in a model of layered dielectrics. Each charge has the lowest form that a search found near that site with the charge kept at the defect. Where a level lies outside the stack's gap, one of its charges is only metastable, and may lie several eV over a form that gives its carrier to the bands. A layer's band edges are calculated apart, in the same functional on a k-mesh, and lined up by the potential at its inner atoms. They are the bulk material's, and lack a thin layer's confinement, though a monolayer's are those of the lone sheet. A crystal's have r²SCAN's shift from spin–orbit coupling, which nothing else has, and a glass's lie in the tails of its bands. Against 10 measured levels of dangling bonds at Si and SiC under SiO₂, HSE06 was 0.58 eV off on average (28% of the gap). That failed our check, as it did no better between like cases than predicting no change. On Si its +1/0 levels were on average 0.31 eV too low (28%), and its 0/−1 levels 0.13 eV too high (12%). On SiC those of a C adatom over a second-layer C, which may not be the measured centre, were 2.01 eV too high (62%). Against 46 measured levels of main-group defects in bulk crystals, placed in the middle of such stacks' channels, HSE06 gave a value for 43, and was 0.13 eV off on average (7% of the gap). That missed our marks, but beat predicting no change between like cases. Against 24 measured levels of transition metals placed likewise, HSE06 was 0.18 eV off on average (13% of the gap). That passed our check. Against 9 measured levels in insulators, which are less surely assigned, HSE06 gave a value for 7, and was 0.54 eV off on average (8% of the insulator's calculated gap), mostly too low. That missed our marks, but beat predicting no change between like cases. Against 36 measured valence offsets at insulators, HSE06 was 0.73 eV off on average (36% of their size), mostly too low. That missed our marks, but beat predicting no change between like cases. HSE06's isotropic hyperfine couplings were a median of 22% from 9 measured ones. That missed our marks, but beat predicting no change between like cases. No vacancy was annealed. An ionic glass can close up around an ionised one, so charge +2 may reach lower forms, which would raise its levels. In two bulk cells of amorphous IGZO, anneals gained 0.5 to 0.9 eV, though much of that may have been the glass's own ageing."], "members": [{"member": "25%: a vacancy of O, 6.3 Å into the amorphous InGa₃Zn₂O₈ from interface 1, amorphous InGa₃Zn₂O₈ under amorphous HfO₂ (at O65, which was bonded to two Ga and one In), from the valence edge of amorphous InGa₃Zn₂O₈", "note": "In HSE06 these two charges are never the lowest together. In r²SCAN charge +2 lies 2.44 eV lower, by its relaxation alone, once the defect has moved to a site nearby, which isn't counted here. In charge +1 the atoms ended in different forms in HSE06 and r²SCAN, so part of their difference is one of structure.", "HSE06": 2.75, "HISS": 3.27, "TASK": 1.99, "r²SCAN": 1.79}, {"member": "50%: a vacancy of O, 6.3 Å into the amorphous InGaZnO₄ from interface 1, amorphous InGaZnO₄ under amorphous HfO₂ (at O65, which was bonded to two Ga and one In), from the valence edge of amorphous InGaZnO₄", "note": "In HSE06 these two charges are never the lowest together. In r²SCAN charge +2 lies 0.98 eV lower, by its relaxation alone, once the defect has moved to a site nearby, which isn't counted here. In HSE06's charge 0 the stack has rebonded well beyond the defect, and an atom over 5 Å away has moved by over 1 Å. Its energy and levels include that rearrangement. In HSE06's charge +2, +1 and 0 the atoms that have moved or rebonded reach nearly or right across the cell, so that form may need its own periodic images. ", "HSE06": 3.21, "HISS": 3.77, "TASK": 2.23, "r²SCAN": 2.2}, {"member": "75%: a vacancy of O, 6.4 Å into the amorphous In₃GaZn₂O₈ from interface 1, amorphous In₃GaZn₂O₈ under amorphous HfO₂ (at O65, which was bonded to two In, one Ga and one Zn), from the valence edge of amorphous In₃GaZn₂O₈", "note": "In HSE06 these two charges are never the lowest together. In a cell of twice the area, charge +1 relaxed to other bonds, which is part of its change there.", "HSE06": 3.74, "HISS": 4.61, "TASK": 2.71, "r²SCAN": 2.63}], "agreement": {"margin": 0.05, "HISS against HSE06": {"on_each_member's_sign": {"agree": 3, "disagree": 0}, "on_each_pair's_order": {"agree": 3, "disagree": 0}, "mean_difference": 0.65, "mean_absolute_difference_as_percent_of_the_mean_size": 20.1, "mean_absolute_difference_in_changes_between_members_as_percent_of_their_mean_size": 35.4}, "TASK against HSE06": {"on_each_member's_sign": {"agree": 3, "disagree": 0}, "on_each_pair's_order": {"agree": 3, "disagree": 0}, "mean_difference": -0.923, "mean_absolute_difference_as_percent_of_the_mean_size": 28.6, "mean_absolute_difference_in_changes_between_members_as_percent_of_their_mean_size": 27.3}, "r²SCAN against HSE06": {"on_each_member's_sign": {"agree": 3, "disagree": 0}, "on_each_pair's_order": {"agree": 3, "disagree": 0}, "mean_difference": -1.03, "mean_absolute_difference_as_percent_of_the_mean_size": 31.8, "mean_absolute_difference_in_changes_between_members_as_percent_of_their_mean_size": 15.2}}}, {"quantity": "the level +2/0, in eV over the valence edge that each member names", "methods_and_checks": ["Plane-wave PAW DFT, with waves that fade out about a cutoff of 510 eV and end at 561, the one k-point (¼, ¼, ¼) and 0.01 eV of Gaussian smearing. The meta-GGA r²SCAN and the screened hybrid HSE06 each relaxed all the atoms, at a fixed lattice. Each cell is a periodic stack of 200 to 350 atoms or so, and a charge's images are corrected for in a model of layered dielectrics. Each charge has the lowest form that a search found near that site with the charge kept at the defect. Where a level lies outside the stack's gap, one of its charges is only metastable, and may lie several eV over a form that gives its carrier to the bands. A layer's band edges are calculated apart, in the same functional on a k-mesh, and lined up by the potential at its inner atoms. They are the bulk material's, and lack a thin layer's confinement, though a monolayer's are those of the lone sheet. A crystal's have r²SCAN's shift from spin–orbit coupling, which nothing else has, and a glass's lie in the tails of its bands. Against 10 measured levels of dangling bonds at Si and SiC under SiO₂, HSE06 was 0.58 eV off on average (28% of the gap). That failed our check, as it did no better between like cases than predicting no change. On Si its +1/0 levels were on average 0.31 eV too low (28%), and its 0/−1 levels 0.13 eV too high (12%). On SiC those of a C adatom over a second-layer C, which may not be the measured centre, were 2.01 eV too high (62%). Against 46 measured levels of main-group defects in bulk crystals, placed in the middle of such stacks' channels, HSE06 gave a value for 43, and was 0.13 eV off on average (7% of the gap). That missed our marks, but beat predicting no change between like cases. Against 24 measured levels of transition metals placed likewise, HSE06 was 0.18 eV off on average (13% of the gap). That passed our check. Against 9 measured levels in insulators, which are less surely assigned, HSE06 gave a value for 7, and was 0.54 eV off on average (8% of the insulator's calculated gap), mostly too low. That missed our marks, but beat predicting no change between like cases. Against 36 measured valence offsets at insulators, HSE06 was 0.73 eV off on average (36% of their size), mostly too low. That missed our marks, but beat predicting no change between like cases. HSE06's isotropic hyperfine couplings were a median of 22% from 9 measured ones. That missed our marks, but beat predicting no change between like cases. No vacancy was annealed. An ionic glass can close up around an ionised one, so charge +2 may reach lower forms, which would raise its levels. In two bulk cells of amorphous IGZO, anneals gained 0.5 to 0.9 eV, though much of that may have been the glass's own ageing."], "members": [{"member": "25%: a vacancy of O, 6.3 Å into the amorphous InGa₃Zn₂O₈ from interface 1, amorphous InGa₃Zn₂O₈ under amorphous HfO₂ (at O65, which was bonded to two Ga and one In), from the valence edge of amorphous InGa₃Zn₂O₈", "note": "In r²SCAN charge +2 lies 2.44 eV lower, by its relaxation alone, once the defect has moved to a site nearby, which isn't counted here. In charge +1 the atoms ended in different forms in HSE06 and r²SCAN, so part of their difference is one of structure.", "HSE06": 2.04, "HISS": 2.48, "TASK": 1.38, "r²SCAN": 1.19}, {"member": "50%: a vacancy of O, 6.3 Å into the amorphous InGaZnO₄ from interface 1, amorphous InGaZnO₄ under amorphous HfO₂ (at O65, which was bonded to two Ga and one In), from the valence edge of amorphous InGaZnO₄", "note": "In r²SCAN charge +2 lies 0.98 eV lower, by its relaxation alone, once the defect has moved to a site nearby, which isn't counted here. In HSE06's charge 0 the stack has rebonded well beyond the defect, and an atom over 5 Å away has moved by over 1 Å. Its energy and levels include that rearrangement. In HSE06's charge +2, +1 and 0 the atoms that have moved or rebonded reach nearly or right across the cell, so that form may need its own periodic images. ", "HSE06": 2.4, "HISS": 2.94, "TASK": 1.58, "r²SCAN": 1.52}, {"member": "75%: a vacancy of O, 6.4 Å into the amorphous In₃GaZn₂O₈ from interface 1, amorphous In₃GaZn₂O₈ under amorphous HfO₂ (at O65, which was bonded to two In, one Ga and one Zn), from the valence edge of amorphous In₃GaZn₂O₈", "note": "In a cell of twice the area, charge +1 relaxed to other bonds, which is part of its change there.", "HSE06": 2.84, "HISS": 3.53, "TASK": 1.86, "r²SCAN": 1.85}], "agreement": {"margin": 0.05, "HISS against HSE06": {"on_each_member's_sign": {"agree": 3, "disagree": 0}, "on_each_pair's_order": {"agree": 3, "disagree": 0}, "mean_difference": 0.557, "mean_absolute_difference_as_percent_of_the_mean_size": 22.9, "mean_absolute_difference_in_changes_between_members_as_percent_of_their_mean_size": 31.3}, "TASK against HSE06": {"on_each_member's_sign": {"agree": 3, "disagree": 0}, "on_each_pair's_order": {"agree": 3, "disagree": 0}, "mean_difference": -0.82, "mean_absolute_difference_as_percent_of_the_mean_size": 33.8, "mean_absolute_difference_in_changes_between_members_as_percent_of_their_mean_size": 40.0}, "r²SCAN against HSE06": {"on_each_member's_sign": {"agree": 3, "disagree": 0}, "on_each_pair's_order": {"agree": 3, "disagree": 0}, "mean_difference": -0.907, "mean_absolute_difference_as_percent_of_the_mean_size": 37.4, "mean_absolute_difference_in_changes_between_members_as_percent_of_their_mean_size": 17.5}}}, {"quantity": "the level +1/0, in eV over the valence edge that each member names", "methods_and_checks": ["Plane-wave PAW DFT, with waves that fade out about a cutoff of 510 eV and end at 561, the one k-point (¼, ¼, ¼) and 0.01 eV of Gaussian smearing. The meta-GGA r²SCAN and the screened hybrid HSE06 each relaxed all the atoms, at a fixed lattice. Each cell is a periodic stack of 200 to 350 atoms or so, and a charge's images are corrected for in a model of layered dielectrics. Each charge has the lowest form that a search found near that site with the charge kept at the defect. Where a level lies outside the stack's gap, one of its charges is only metastable, and may lie several eV over a form that gives its carrier to the bands. A layer's band edges are calculated apart, in the same functional on a k-mesh, and lined up by the potential at its inner atoms. They are the bulk material's, and lack a thin layer's confinement, though a monolayer's are those of the lone sheet. A crystal's have r²SCAN's shift from spin–orbit coupling, which nothing else has, and a glass's lie in the tails of its bands. Against 10 measured levels of dangling bonds at Si and SiC under SiO₂, HSE06 was 0.58 eV off on average (28% of the gap). That failed our check, as it did no better between like cases than predicting no change. On Si its +1/0 levels were on average 0.31 eV too low (28%), and its 0/−1 levels 0.13 eV too high (12%). On SiC those of a C adatom over a second-layer C, which may not be the measured centre, were 2.01 eV too high (62%). Against 46 measured levels of main-group defects in bulk crystals, placed in the middle of such stacks' channels, HSE06 gave a value for 43, and was 0.13 eV off on average (7% of the gap). That missed our marks, but beat predicting no change between like cases. Against 24 measured levels of transition metals placed likewise, HSE06 was 0.18 eV off on average (13% of the gap). That passed our check. Against 9 measured levels in insulators, which are less surely assigned, HSE06 gave a value for 7, and was 0.54 eV off on average (8% of the insulator's calculated gap), mostly too low. That missed our marks, but beat predicting no change between like cases. Against 36 measured valence offsets at insulators, HSE06 was 0.73 eV off on average (36% of their size), mostly too low. That missed our marks, but beat predicting no change between like cases. HSE06's isotropic hyperfine couplings were a median of 22% from 9 measured ones. That missed our marks, but beat predicting no change between like cases. No vacancy was annealed. An ionic glass can close up around an ionised one, so charge +2 may reach lower forms, which would raise its levels. In two bulk cells of amorphous IGZO, anneals gained 0.5 to 0.9 eV, though much of that may have been the glass's own ageing."], "members": [{"member": "25%: a vacancy of O, 6.3 Å into the amorphous InGa₃Zn₂O₈ from interface 1, amorphous InGa₃Zn₂O₈ under amorphous HfO₂ (at O65, which was bonded to two Ga and one In), from the valence edge of amorphous InGa₃Zn₂O₈", "note": "In HSE06 these two charges are never the lowest together. In r²SCAN charge +2 lies 2.44 eV lower, by its relaxation alone, once the defect has moved to a site nearby, which isn't counted here. In charge +1 the atoms ended in different forms in HSE06 and r²SCAN, so part of their difference is one of structure.", "HSE06": 1.34, "HISS": 1.7, "TASK": 0.77, "r²SCAN": 0.59}, {"member": "50%: a vacancy of O, 6.3 Å into the amorphous InGaZnO₄ from interface 1, amorphous InGaZnO₄ under amorphous HfO₂ (at O65, which was bonded to two Ga and one In), from the valence edge of amorphous InGaZnO₄", "note": "In HSE06 these two charges are never the lowest together. In r²SCAN charge +2 lies 0.98 eV lower, by its relaxation alone, once the defect has moved to a site nearby, which isn't counted here. In HSE06's charge 0 the stack has rebonded well beyond the defect, and an atom over 5 Å away has moved by over 1 Å. Its energy and levels include that rearrangement. In HSE06's charge +2, +1 and 0 the atoms that have moved or rebonded reach nearly or right across the cell, so that form may need its own periodic images. ", "HSE06": 1.6, "HISS": 2.11, "TASK": 0.93, "r²SCAN": 0.84}, {"member": "75%: a vacancy of O, 6.4 Å into the amorphous In₃GaZn₂O₈ from interface 1, amorphous In₃GaZn₂O₈ under amorphous HfO₂ (at O65, which was bonded to two In, one Ga and one Zn), from the valence edge of amorphous In₃GaZn₂O₈", "note": "In HSE06 these two charges are never the lowest together. In a cell of twice the area, charge +1 relaxed to other bonds, which is part of its change there.", "HSE06": 1.93, "HISS": 2.44, "TASK": 1.0, "r²SCAN": 1.08}], "agreement": {"margin": 0.05, "HISS against HSE06": {"on_each_member's_sign": {"agree": 3, "disagree": 0}, "on_each_pair's_order": {"agree": 3, "disagree": 0}, "mean_difference": 0.46, "mean_absolute_difference_as_percent_of_the_mean_size": 28.3, "mean_absolute_difference_in_changes_between_members_as_percent_of_their_mean_size": 25.4}, "TASK against HSE06": {"on_each_member's_sign": {"agree": 3, "disagree": 0}, "on_each_pair's_order": {"agree": 3, "disagree": 0}, "mean_difference": -0.723, "mean_absolute_difference_as_percent_of_the_mean_size": 44.6, "mean_absolute_difference_in_changes_between_members_as_percent_of_their_mean_size": 61.0}, "r²SCAN against HSE06": {"on_each_member's_sign": {"agree": 3, "disagree": 0}, "on_each_pair's_order": {"agree": 3, "disagree": 0}, "mean_difference": -0.787, "mean_absolute_difference_as_percent_of_the_mean_size": 48.5, "mean_absolute_difference_in_changes_between_members_as_percent_of_their_mean_size": 16.9}}}, {"quantity": "the formation energy of charge +2, in eV, with atoms exchanged with their elements and the Fermi level at the valence edge that each member names", "methods_and_checks": ["Plane-wave PAW DFT, with waves that fade out about a cutoff of 510 eV and end at 561, the one k-point (¼, ¼, ¼) and 0.01 eV of Gaussian smearing. The meta-GGA r²SCAN and the screened hybrid HSE06 each relaxed all the atoms, at a fixed lattice. Each cell is a periodic stack of 200 to 350 atoms or so, and a charge's images are corrected for in a model of layered dielectrics. Each charge has the lowest form that a search found near that site with the charge kept at the defect. Where a level lies outside the stack's gap, one of its charges is only metastable, and may lie several eV over a form that gives its carrier to the bands. A layer's band edges are calculated apart, in the same functional on a k-mesh, and lined up by the potential at its inner atoms. They are the bulk material's, and lack a thin layer's confinement, though a monolayer's are those of the lone sheet. A crystal's have r²SCAN's shift from spin–orbit coupling, which nothing else has, and a glass's lie in the tails of its bands. Against 10 measured levels of dangling bonds at Si and SiC under SiO₂, HSE06 was 0.58 eV off on average (28% of the gap). That failed our check, as it did no better between like cases than predicting no change. On Si its +1/0 levels were on average 0.31 eV too low (28%), and its 0/−1 levels 0.13 eV too high (12%). On SiC those of a C adatom over a second-layer C, which may not be the measured centre, were 2.01 eV too high (62%). Against 46 measured levels of main-group defects in bulk crystals, placed in the middle of such stacks' channels, HSE06 gave a value for 43, and was 0.13 eV off on average (7% of the gap). That missed our marks, but beat predicting no change between like cases. Against 24 measured levels of transition metals placed likewise, HSE06 was 0.18 eV off on average (13% of the gap). That passed our check. Against 9 measured levels in insulators, which are less surely assigned, HSE06 gave a value for 7, and was 0.54 eV off on average (8% of the insulator's calculated gap), mostly too low. That missed our marks, but beat predicting no change between like cases. Against 36 measured valence offsets at insulators, HSE06 was 0.73 eV off on average (36% of their size), mostly too low. That missed our marks, but beat predicting no change between like cases. HSE06's isotropic hyperfine couplings were a median of 22% from 9 measured ones. That missed our marks, but beat predicting no change between like cases. No vacancy was annealed. An ionic glass can close up around an ionised one, so charge +2 may reach lower forms, which would raise its levels. In two bulk cells of amorphous IGZO, anneals gained 0.5 to 0.9 eV, though much of that may have been the glass's own ageing."], "members": [{"member": "25%: a vacancy of O, 6.3 Å into the amorphous InGa₃Zn₂O₈ from interface 1, amorphous InGa₃Zn₂O₈ under amorphous HfO₂ (at O65, which was bonded to two Ga and one In), from the valence edge of amorphous InGa₃Zn₂O₈", "note": "In r²SCAN charge +2 lies 2.44 eV lower, by its relaxation alone, once the defect has moved to a site nearby, which isn't counted here. In charge +1 the atoms ended in different forms in HSE06 and r²SCAN, so part of their difference is one of structure.", "HSE06": -0.48, "HISS": -1.16, "r²SCAN": 1.51}, {"member": "50%: a vacancy of O, 6.3 Å into the amorphous InGaZnO₄ from interface 1, amorphous InGaZnO₄ under amorphous HfO₂ (at O65, which was bonded to two Ga and one In), from the valence edge of amorphous InGaZnO₄", "note": "In r²SCAN charge +2 lies 0.98 eV lower, by its relaxation alone, once the defect has moved to a site nearby, which isn't counted here. In HSE06's charge 0 the stack has rebonded well beyond the defect, and an atom over 5 Å away has moved by over 1 Å. Its energy and levels include that rearrangement. In HSE06's charge +2, +1 and 0 the atoms that have moved or rebonded reach nearly or right across the cell, so that form may need its own periodic images. ", "HSE06": -1.16, "HISS": -2.01, "r²SCAN": 0.9}, {"member": "75%: a vacancy of O, 6.4 Å into the amorphous In₃GaZn₂O₈ from interface 1, amorphous In₃GaZn₂O₈ under amorphous HfO₂ (at O65, which was bonded to two In, one Ga and one Zn), from the valence edge of amorphous In₃GaZn₂O₈", "note": "In a cell of twice the area, charge +1 relaxed to other bonds, which is part of its change there.", "HSE06": -2.23, "HISS": -3.2, "r²SCAN": -0.06}], "agreement": {"margin": 0.05, "all methods": {"on_each_member's_sign": {"agree": 1, "disagree": 2}, "on_each_pair's_order": {"agree": 3, "disagree": 0}}, "HISS against HSE06": {"on_each_member's_sign": {"agree": 3, "disagree": 0}, "on_each_pair's_order": {"agree": 3, "disagree": 0}, "mean_difference": -0.833, "mean_absolute_difference_as_percent_of_the_mean_size": 64.6, "mean_absolute_difference_in_changes_between_members_as_percent_of_their_mean_size": 16.6}, "r²SCAN against HSE06": {"on_each_member's_sign": {"agree": 1, "disagree": 2}, "on_each_pair's_order": {"agree": 3, "disagree": 0}, "mean_difference": 2.07, "mean_absolute_difference_as_percent_of_the_mean_size": 160.7, "mean_absolute_difference_in_changes_between_members_as_percent_of_their_mean_size": 10.3}}}, {"quantity": "the formation energy of charge +1, in eV, with atoms exchanged with their elements and the Fermi level at the valence edge that each member names", "methods_and_checks": ["Plane-wave PAW DFT, with waves that fade out about a cutoff of 510 eV and end at 561, the one k-point (¼, ¼, ¼) and 0.01 eV of Gaussian smearing. The meta-GGA r²SCAN and the screened hybrid HSE06 each relaxed all the atoms, at a fixed lattice. Each cell is a periodic stack of 200 to 350 atoms or so, and a charge's images are corrected for in a model of layered dielectrics. Each charge has the lowest form that a search found near that site with the charge kept at the defect. Where a level lies outside the stack's gap, one of its charges is only metastable, and may lie several eV over a form that gives its carrier to the bands. A layer's band edges are calculated apart, in the same functional on a k-mesh, and lined up by the potential at its inner atoms. They are the bulk material's, and lack a thin layer's confinement, though a monolayer's are those of the lone sheet. A crystal's have r²SCAN's shift from spin–orbit coupling, which nothing else has, and a glass's lie in the tails of its bands. Against 10 measured levels of dangling bonds at Si and SiC under SiO₂, HSE06 was 0.58 eV off on average (28% of the gap). That failed our check, as it did no better between like cases than predicting no change. On Si its +1/0 levels were on average 0.31 eV too low (28%), and its 0/−1 levels 0.13 eV too high (12%). On SiC those of a C adatom over a second-layer C, which may not be the measured centre, were 2.01 eV too high (62%). Against 46 measured levels of main-group defects in bulk crystals, placed in the middle of such stacks' channels, HSE06 gave a value for 43, and was 0.13 eV off on average (7% of the gap). That missed our marks, but beat predicting no change between like cases. Against 24 measured levels of transition metals placed likewise, HSE06 was 0.18 eV off on average (13% of the gap). That passed our check. Against 9 measured levels in insulators, which are less surely assigned, HSE06 gave a value for 7, and was 0.54 eV off on average (8% of the insulator's calculated gap), mostly too low. That missed our marks, but beat predicting no change between like cases. Against 36 measured valence offsets at insulators, HSE06 was 0.73 eV off on average (36% of their size), mostly too low. That missed our marks, but beat predicting no change between like cases. HSE06's isotropic hyperfine couplings were a median of 22% from 9 measured ones. That missed our marks, but beat predicting no change between like cases. No vacancy was annealed. An ionic glass can close up around an ionised one, so charge +2 may reach lower forms, which would raise its levels. In two bulk cells of amorphous IGZO, anneals gained 0.5 to 0.9 eV, though much of that may have been the glass's own ageing."], "members": [{"member": "25%: a vacancy of O, 6.3 Å into the amorphous InGa₃Zn₂O₈ from interface 1, amorphous InGa₃Zn₂O₈ under amorphous HfO₂ (at O65, which was bonded to two Ga and one In), from the valence edge of amorphous InGa₃Zn₂O₈", "note": "In r²SCAN charge +2 lies 2.44 eV lower, by its relaxation alone, once the defect has moved to a site nearby, which isn't counted here. In charge +1 the atoms ended in different forms in HSE06 and r²SCAN, so part of their difference is one of structure.", "HSE06": 2.27, "HISS": 2.11, "r²SCAN": 3.3}, {"member": "50%: a vacancy of O, 6.3 Å into the amorphous InGaZnO₄ from interface 1, amorphous InGaZnO₄ under amorphous HfO₂ (at O65, which was bonded to two Ga and one In), from the valence edge of amorphous InGaZnO₄", "note": "In r²SCAN charge +2 lies 0.98 eV lower, by its relaxation alone, once the defect has moved to a site nearby, which isn't counted here. In HSE06's charge 0 the stack has rebonded well beyond the defect, and an atom over 5 Å away has moved by over 1 Å. Its energy and levels include that rearrangement. In HSE06's charge +2, +1 and 0 the atoms that have moved or rebonded reach nearly or right across the cell, so that form may need its own periodic images. ", "HSE06": 2.05, "HISS": 1.76, "r²SCAN": 3.1}, {"member": "75%: a vacancy of O, 6.4 Å into the amorphous In₃GaZn₂O₈ from interface 1, amorphous In₃GaZn₂O₈ under amorphous HfO₂ (at O65, which was bonded to two In, one Ga and one Zn), from the valence edge of amorphous In₃GaZn₂O₈", "note": "In a cell of twice the area, charge +1 relaxed to other bonds, which is part of its change there.", "HSE06": 1.51, "HISS": 1.41, "r²SCAN": 2.57}], "agreement": {"margin": 0.05, "all methods": {"on_each_member's_sign": {"agree": 3, "disagree": 0}, "on_each_pair's_order": {"agree": 3, "disagree": 0}}, "HISS against HSE06": {"on_each_member's_sign": {"agree": 3, "disagree": 0}, "on_each_pair's_order": {"agree": 3, "disagree": 0}, "mean_difference": -0.183, "mean_absolute_difference_as_percent_of_the_mean_size": 9.4, "mean_absolute_difference_in_changes_between_members_as_percent_of_their_mean_size": 25.0}, "r²SCAN against HSE06": {"on_each_member's_sign": {"agree": 3, "disagree": 0}, "on_each_pair's_order": {"agree": 3, "disagree": 0}, "mean_difference": 1.05, "mean_absolute_difference_as_percent_of_the_mean_size": 53.9, "mean_absolute_difference_in_changes_between_members_as_percent_of_their_mean_size": 3.9}}}, {"quantity": "the formation energy of charge 0, in eV, with atoms exchanged with their elements", "methods_and_checks": ["Plane-wave PAW DFT, with waves that fade out about a cutoff of 510 eV and end at 561, the one k-point (¼, ¼, ¼) and 0.01 eV of Gaussian smearing. The meta-GGA r²SCAN and the screened hybrid HSE06 each relaxed all the atoms, at a fixed lattice. Each cell is a periodic stack of 200 to 350 atoms or so, and a charge's images are corrected for in a model of layered dielectrics. Each charge has the lowest form that a search found near that site with the charge kept at the defect. Where a level lies outside the stack's gap, one of its charges is only metastable, and may lie several eV over a form that gives its carrier to the bands. A layer's band edges are calculated apart, in the same functional on a k-mesh, and lined up by the potential at its inner atoms. They are the bulk material's, and lack a thin layer's confinement, though a monolayer's are those of the lone sheet. A crystal's have r²SCAN's shift from spin–orbit coupling, which nothing else has, and a glass's lie in the tails of its bands. Against 10 measured levels of dangling bonds at Si and SiC under SiO₂, HSE06 was 0.58 eV off on average (28% of the gap). That failed our check, as it did no better between like cases than predicting no change. On Si its +1/0 levels were on average 0.31 eV too low (28%), and its 0/−1 levels 0.13 eV too high (12%). On SiC those of a C adatom over a second-layer C, which may not be the measured centre, were 2.01 eV too high (62%). Against 46 measured levels of main-group defects in bulk crystals, placed in the middle of such stacks' channels, HSE06 gave a value for 43, and was 0.13 eV off on average (7% of the gap). That missed our marks, but beat predicting no change between like cases. Against 24 measured levels of transition metals placed likewise, HSE06 was 0.18 eV off on average (13% of the gap). That passed our check. Against 9 measured levels in insulators, which are less surely assigned, HSE06 gave a value for 7, and was 0.54 eV off on average (8% of the insulator's calculated gap), mostly too low. That missed our marks, but beat predicting no change between like cases. Against 36 measured valence offsets at insulators, HSE06 was 0.73 eV off on average (36% of their size), mostly too low. That missed our marks, but beat predicting no change between like cases. HSE06's isotropic hyperfine couplings were a median of 22% from 9 measured ones. That missed our marks, but beat predicting no change between like cases. No vacancy was annealed. An ionic glass can close up around an ionised one, so charge +2 may reach lower forms, which would raise its levels. In two bulk cells of amorphous IGZO, anneals gained 0.5 to 0.9 eV, though much of that may have been the glass's own ageing."], "members": [{"member": "25%: a vacancy of O, 6.3 Å into the amorphous InGa₃Zn₂O₈ from interface 1, amorphous InGa₃Zn₂O₈ under amorphous HfO₂ (at O65, which was bonded to two Ga and one In), from the valence edge of amorphous InGa₃Zn₂O₈", "note": "In r²SCAN charge +2 lies 2.44 eV lower, by its relaxation alone, once the defect has moved to a site nearby, which isn't counted here. In charge +1 the atoms ended in different forms in HSE06 and r²SCAN, so part of their difference is one of structure.", "HSE06": 3.61, "HISS": 3.8, "r²SCAN": 3.89}, {"member": "50%: a vacancy of O, 6.3 Å into the amorphous InGaZnO₄ from interface 1, amorphous InGaZnO₄ under amorphous HfO₂ (at O65, which was bonded to two Ga and one In), from the valence edge of amorphous InGaZnO₄", "note": "In r²SCAN charge +2 lies 0.98 eV lower, by its relaxation alone, once the defect has moved to a site nearby, which isn't counted here. In HSE06's charge 0 the stack has rebonded well beyond the defect, and an atom over 5 Å away has moved by over 1 Å. Its energy and levels include that rearrangement. In HSE06's charge +2, +1 and 0 the atoms that have moved or rebonded reach nearly or right across the cell, so that form may need its own periodic images. ", "HSE06": 3.65, "HISS": 3.87, "r²SCAN": 3.95}, {"member": "75%: a vacancy of O, 6.4 Å into the amorphous In₃GaZn₂O₈ from interface 1, amorphous In₃GaZn₂O₈ under amorphous HfO₂ (at O65, which was bonded to two In, one Ga and one Zn), from the valence edge of amorphous In₃GaZn₂O₈", "note": "In a cell of twice the area, charge +1 relaxed to other bonds, which is part of its change there.", "HSE06": 3.45, "HISS": 3.85, "r²SCAN": 3.64}], "agreement": {"margin": 0.05, "all methods": {"on_each_member's_sign": {"agree": 3, "disagree": 0}, "on_each_pair's_order": {"agree": 0, "disagree": 0, "too_close_to_tell": 3}}, "HISS against HSE06": {"on_each_member's_sign": {"agree": 3, "disagree": 0}, "on_each_pair's_order": {"agree": 0, "disagree": 0, "too_close_to_tell": 3}, "mean_difference": 0.27, "mean_absolute_difference_as_percent_of_the_mean_size": 7.6, "mean_absolute_difference_in_changes_between_members_as_percent_of_their_mean_size": 105.0}, "r²SCAN against HSE06": {"on_each_member's_sign": {"agree": 3, "disagree": 0}, "on_each_pair's_order": {"agree": 2, "disagree": 0, "too_close_to_tell": 1}, "mean_difference": 0.257, "mean_absolute_difference_as_percent_of_the_mean_size": 7.2, "mean_absolute_difference_in_changes_between_members_as_percent_of_their_mean_size": 55.0}}}]}